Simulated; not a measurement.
{"formula": "UO2(O2)·4H2O", "space_group": "C2/c", "property": "relaxed structure and formation energy", "method": {"name": "r²SCAN+rVV10", "program": "dft", "known_error": "On molecular and organic crystals with hydrogen in our tests, none with a Hubbard U, it put 14 formation energies 0.1 eV per atom below their measured enthalpies, and made volumes 5% too small, on average."}, "notes": ["A learned potential took the relaxation's first steps, and DFT finished it. No distortion of lower symmetry was looked for, except any that an order of spins or orbitals brings, so the crystal may be unstable against one.", "The values with spin–orbit coupling rest on a further run, with no atom moved. All the others leave it out. With Pa to Cm we haven't tested the coupling's effect on the formation energy against measurement, and it can differ much between functionals and between programs.", "The hull is built from a list of measured and predicted phases of these elements, in the same method. Most of those were relaxed by a learned potential and then loosely by DFT, which in a few left the potential's cell as it was.", "In our tests the cohesive energies of Th to Cm missed by up to 1 eV per atom.", "The formation energy leaves out zero-point energy, which matters with so much hydrogen.", "A label such as O1 counts that element's sites, in the structure's order.", "The formation energy is relative to α-U, O₂ molecules and H₂ molecules.", "Our list of phases has no other structure of this formula, so none was compared.", "Uranium has no stable isotope, so this crystal is radioactive.", "Where empty 5f levels set the gap, that in r²SCAN+rVV10 can be far narrower than a hybrid functional's, and we haven't tested it against measurement.", "With spin–orbit coupling a gap in r²SCAN+rVV10 is usually too narrow, so it needn't be nearer the real one than the gap without."], "structure": {"cell": {"a": 13.683, "b": 6.575, "c": 8.521, "beta": 123.87}, "sites": [["U", "4a", 0, 0, 0], ["O", "8f", 0.0167, 0.2564, 0.086], ["O", "8f", 0.0634, 0.1186, 0.8063], ["O", "8f", 0.1589, 0.4884, 0.955], ["O", "8f", 0.2084, 0.0621, 0.674], ["H", "8f", 0.0971, 0.4161, 0.4305], ["H", "8f", 0.1187, 0.3596, 0.8945], ["H", "8f", 0.2406, 0.4548, 0.3739], ["H", "8f", 0.2408, 0.4566, 0.1871]], "relaxed_in": "r²SCAN+rVV10", "before_relaxation": {"source": "a calculated one from the Materials Project", "space_group": "C2/c", "cell": {"a": 13.615, "b": 6.69, "c": 8.506, "beta": 123.74}, "sites": [["U", "4a", 0, 0, 0], ["O", "8f", 0.0109, 0.2548, 0.0821], ["O", "8f", 0.0642, 0.1186, 0.807], ["O", "8f", 0.156, 0.486, 0.9509], ["O", "8f", 0.2097, 0.0403, 0.6779], ["H", "8f", 0.0942, 0.4185, 0.4263], ["H", "8f", 0.1168, 0.3573, 0.8946], ["H", "8f", 0.2383, 0.468, 0.3698], ["H", "8f", 0.2393, 0.467, 0.1818]]}}, "values": {"formation_energy_eV_per_atom": -1.505, "energy_above_hull_meV_per_atom": 18, "cohesive_energy_eV_per_atom": 4.3, "band_gap_eV": 2.54, "gap_is_direct": true, "least_direct_gap_eV": 2.54, "density_g_per_cm3": 3.9, "volume_Å3_per_atom": 9.36, "magnetic_order": "none", "formation_energy_with_spin_orbit_eV_per_atom": -1.511, "band_gap_with_spin_orbit_eV": 2.36, "least_direct_gap_with_spin_orbit_eV": 2.36, "dimensions_of_bonding": 1, "is_polar": false, "nearest_neighbours_Å": {"O–H": 0.98, "O–O": 1.44, "U–O": 1.8}, "neighbours": {"U": "8 O (2 at 1.80, 4 at 2.38 and 2 at 2.41 Å, the nearest two 180° apart)", "O1": "1 U at 1.80 Å", "O2": "1 O at 1.44 Å and 2 U at 2.38 Å", "O3": "2 H at 0.98 Å (106° apart)", "O4": "2 H at 0.99 Å (107° apart) and 1 U at 2.41 Å", "H1": "1 O at 0.98 Å, facing 1 O at 1.82 Å (O–H···O 172°)", "H2, H3 and H4": "1 O at 0.98 to 0.99 Å, facing 1 O at 1.65 to 1.74 Å (O–H···O 173 to 179°)"}, "lowest_mixture_of_other_formulas": [{"formula": "H2O", "space_group": "R-3", "share_of_atoms": 0.529, "formation_energy_eV_per_atom": -1.067, "structure_is_from": "the Materials Project"}, {"formula": "UO2(OH)2", "space_group": "Cmce", "share_of_atoms": 0.412, "formation_energy_eV_per_atom": -2.317, "structure_is_from": "the Materials Project"}, {"formula": "O2", "space_group": "C2/m", "share_of_atoms": 0.059, "formation_energy_eV_per_atom": -0.068, "structure_is_from": "the Materials Project"}], "energy_above_that_mixture_meV_per_atom": 18}, "measured": ["Measured at an unlisted temperature: a = 14.068 Å, b = 6.721 Å, c = 8.428 Å and β = 123.36° (Burns and Hughes, American Mineralogist 88, 1165, 2003; COD 9003064). The relaxed volume is 4.4% smaller. In the measured cell, the relaxed fractional coordinates put every atom but H within 0.20 Å of its measured place, and every H within 0.81 Å. A measured place of H is often rough, above all where it was found with X-rays, which hardly see H and put it too near the atom that it is bonded to.", "Measured: density 3.64 g/cm³ (studtite, calculated from X-ray cell).", "Measured: density 3.58 g/cm³ (studtite, synthetic, measured specific gravity).", "Measured: formation enthalpy -2394.8 kJ/mol for UO4(H2O)4 (single crystal, 298.15 K).", "Measured: formation enthalpy -2344 kJ/mol for UH8O8 (at 25 °C, by oxide melt solution calorimetry).", "Measured: volume 9.79 Å³/atom (diffraction)."], "notes_on_the_results": {"notes": ["Through its 8 O, U shares edges with 2 U.", "The strongest bonds, judged by their lengths, form chains and separate H₂O groups, and the shortest contact between those is O–H at 1.65 Å. Between atoms other than H it is O–O at 2.64 Å.", "The relaxed crystal is itself among the listed phases, one from the Materials Project, and the Materials Project or the COD lists a sample in its space group.", "No moments survive from a start with parallel spins.", "The band gap is direct, at the zone-boundary point k = (0.5, 0.5, 0). Here k is in the reciprocal axes of the conventional cell."]}, "run_times": {"relaxation_and_ground_state": ["The learned potential PET-OMat, first guess at the structure, which DFT may not use (34 atoms): 19 s on 4 vCPUs (AMD EPYC).", "r²SCAN+rVV10 single point (34 atoms, 30 k-points, spin-polarised): 27 s on 16 vCPUs (AMD EPYC).", "r²SCAN+rVV10 single point (34 atoms, 24 k-points): 33 s on 4 vCPUs (AMD EPYC).", "r²SCAN+rVV10 relaxation, 2 runs (34 atoms): 45 s (135 k-points, 2 steps) and 3.0 min (30 k-points, 16 steps) on 16 vCPUs (AMD EPYC).", "r²SCAN+rVV10 single point with band energies, 2 runs (34 atoms, 36 k-points): 17 s (bands at 84 k-points) and 19 s (bands at 18 k-points) on 16 vCPUs (AMD EPYC).", "r²SCAN+rVV10+SOC single point with band energies, 2 runs (34 atoms, 24 k-points): 51 s (bands at 12 k-points) and 9.3 min (with a search for the band edges over many further k-points) on 16 vCPUs (AMD EPYC).", "Together these used 4.0 vCPU-hours."]}}